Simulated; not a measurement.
{"formula": "Mg3Zr5", "space_group": "Cmmm", "property": "orbital make-up of the electronic states", "method": {"name": "r²SCAN, with Löwdin's projections of the states", "program": "our DFT code", "known_error": "In our tests on 61 crystals, our DFT code and VASP agreed within 0.05 eV on a centre and 1 point on a share nine times in ten, but another choice of orbitals often changes a share by 10 to 60% of itself, and typically moves a centre by 0.1 eV, or by 0.3 for an early metal's d and 0.7 for a metal's p."}, "notes": ["Our DFT code projects the states on free atoms' orbitals, made orthogonal by Löwdin's method, and our own script averages over energy, so counts and shares are approximate.", "A shell's centre is the mean energy of the middle 80% of its filled states, over all its element's atoms, and its marks are the means around their 10% and 90% points. Its count includes its share of the bonds, so a formally empty shell has one too.", "Energies are from the Fermi level, and states are counted down to −17 eV. A shell may have gaps between its marks, so its centre is a mean and needn't be a level. Weight in a distant band can pull a mark far out, and the centre too.", "Densities of states are of both spins, and are converged to about 5%, except beside narrow peaks and in dips. Those at the Fermi level are averaged over about 0.1 eV, so beside a steep edge they take in its tail.", "The rest of the states lies in shells that aren't named, such as most elements' outer s, or in no orbital, as between the atoms. Most metals' empty p shells aren't projected on, so their neighbours' counts and shares take in part of that weight."], "caution": "The crystal's structure or ground state is in some doubt; see the notes after the results.", "values": {"filled_shells": {"Zr 4d": {"electrons_per_atom": 3.4, "centre_eV": -1.17, "lower_mark_eV": -2.7, "upper_mark_eV": -0.2}}, "states_at_the_fermi_level_per_eV_per_atom": 1.05, "mean_states_per_eV_per_atom_in_ranges_from_the_fermi_level": {"−1.5 to 0 eV": 1.14, "−0.3 to 0 eV": 1.21, "0 to 0.3 eV": 0.9, "0 to 1.5 eV": 0.78}, "shares_at_the_fermi_level_percent": {"Zr 4d": 80, "the rest": 20}, "states_at_the_fermi_level_per_eV_per_atom_of_its_element": {"Zr 4d": 1.33}}, "structure": {"cell": {"a": 8.314, "b": 9.606, "c": 4.486}, "sites": [["Mg", "2a", 0, 0, 0], ["Mg", "4h", 0.2265, 0, 0.5], ["Zr", "2b", 0.5, 0, 0], ["Zr", "4e", 0.25, 0.25, 0], ["Zr", "4j", 0, 0.2823, 0.5]], "relaxed_in": "r²SCAN", "starting_structure": "a calculated one from the Alexandria database"}, "ground_state": {"method": "r²SCAN", "program": "our DFT code", "energy_above_hull_meV_per_atom": 88, "magnetic_order": "antiferromagnetic"}, "notes_on_the_results": {"notes": ["Within 1.5 eV of the Fermi level the density of states, per eV and atom and averaged over about 0.1 eV, is highest (1.40) at −1.00 eV. It stays above half of that from −1.78 to +0.38 eV, which reaches beyond those 1.5 eV. Within 1.5 eV of the Fermi level it is lowest (0.64) at +0.50 eV.", "The remaining notes are on the crystal's structure and ground state.", "Another structure of this formula, one from Alexandria in space group Pmm2, lies 34 meV per atom below the crystal.", "DFT often gives a metal weak moments that the real one lacks, so this one's may not be real."]}, "run_times": {"this_property": ["Our DFT code, r²SCAN single point with density of states (16 atoms, 6×6×6 k-mesh, 11×11×11 k-mesh for the density of states, spin-polarised): 2.2 min on 16 vCPUs (Intel Xeon)."]}}